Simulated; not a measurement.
{"formula": "LaRhBi", "space_group": "P-62m", "property": "orbital make-up of the electronic states", "method": {"name": "r²SCAN, with Löwdin's projections of the states", "program": "our DFT code", "known_error": "In our tests on 61 crystals, our DFT code and VASP agreed within 0.05 eV on a centre and 1 point on a share nine times in ten, but another choice of orbitals often changes a share by 10 to 60% of itself, and typically moves a centre by 0.1 eV, or by 0.3 for an early metal's d and 0.7 for a metal's p."}, "notes": ["Our DFT code projects the states on free atoms' orbitals, made orthogonal by Löwdin's method, and our own script averages over energy, so counts and shares are approximate.", "A shell's centre is the mean energy of the middle 80% of its filled states, over all its element's atoms, and its marks are the means around their 10% and 90% points. Its count includes its share of the bonds, so a formally empty shell has one too.", "Energies are from the Fermi level, and states are counted down to −12 eV, or −17 for La 5d, Bi 6s and Bi 6p. A shell may have gaps between its marks, so its centre is a mean and needn't be a level. Weight in a distant band can pull a mark far out, and the centre too.", "Densities of states are of both spins, and are converged to about 5%, except beside narrow peaks and in dips. Those at the Fermi level are averaged over about 0.1 eV, so beside a steep edge they take in its tail.", "The rest of the states lies in shells that aren't named, such as most elements' outer s, or in no orbital, as between the atoms. Most metals' empty p shells aren't projected on, so their neighbours' counts and shares take in part of that weight.", "The d shell of La is wide enough to take in part of the neighbours' states, so its weight in the filled states and at the Fermi level can be too high.", "The f shell of La is empty in the free atom, so its count is mixed in from other states, and its weight in the filled states and at the Fermi level depends much on the projection.", "These states are calculated without spin–orbit coupling, which would split Bi 6p."], "structure": {"cell": {"a": 7.787, "c": 4.178}, "sites": [["La", "3f", 0.4062, 0, 0], ["Rh", "1a", 0, 0, 0], ["Rh", "2d", "1/3", "2/3", 0.5], ["Bi", "3g", 0.7405, 0, 0.5]], "relaxed_in": "r²SCAN", "starting_structure": "a calculated one from the Open Quantum Materials Database"}, "values": {"filled_shells": {"La 5d": {"electrons_per_atom": 2.1, "centre_eV": -2.61, "lower_mark_eV": null, "upper_mark_eV": -0.7}, "La 4f": {"electrons_per_atom": 0.2, "centre_eV": -1.9, "lower_mark_eV": -3.7, "upper_mark_eV": -0.6}, "Rh 4d": {"electrons_per_atom": 8.4, "centre_eV": -2.32, "lower_mark_eV": -3.7, "upper_mark_eV": -1.2}, "Bi 6s": {"electrons_per_atom": 1.6, "centre_eV": -11.46, "lower_mark_eV": -12.2, "upper_mark_eV": -8.5}, "Bi 6p": {"electrons_per_atom": 3.3, "centre_eV": -3.3, "lower_mark_eV": -4.8, "upper_mark_eV": -1.0}}, "states_at_the_fermi_level_per_eV_per_atom": 0.44, "mean_states_per_eV_per_atom_in_ranges_from_the_fermi_level": {"−1.5 to 0 eV": 0.58, "−0.3 to 0 eV": 0.37, "0 to 0.3 eV": 0.54, "0 to 1.5 eV": 0.65}, "shares_at_the_fermi_level_percent": {"Rh 4d": 37, "Bi 6p": 22, "La 5d": 21, "Bi 6s": 6, "La 4f": 3, "the rest": 12}, "states_at_the_fermi_level_per_eV_per_atom_of_its_element": {"La 5d": 0.28, "La 4f": 0.041, "Rh 4d": 0.48, "Bi 6s": 0.077, "Bi 6p": 0.29}}, "ground_state": {"method": "r²SCAN", "program": "our DFT code", "energy_above_hull_meV_per_atom": 29, "magnetic_order": "none"}, "notes_on_the_results": {"notes": ["Part of La 5d lies far down, among the s bands, which pull its lower mark down to −6.8 eV, so that isn't given as a value.", "Within 1.5 eV of the Fermi level the density of states, per eV and atom and averaged over about 0.1 eV, is highest (1.07) at −1.30 eV. Within 1.5 eV of the Fermi level it is lowest (0.29) at −0.40 eV."]}, "run_times": {"this_property": ["Our DFT code, r²SCAN single point with density of states (9 atoms, 324 k-points, 1,600-point k-mesh for the density of states): 34 s on 16 vCPUs (AMD EPYC)."]}}